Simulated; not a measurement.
{"material": "amorphous Sb₄₈Si₁₅Te₃₇", "family": "selector and phase-change alloys", "design": {"base": "Sb", "second": "Si", "second_percent": 15, "third": "Te", "third_percent": 37, "fourth": null, "fourth_percent": 0}, "nominal_atomic_percent": {"Sb": 48.0, "Si": 15.0, "Te": 37.0}, "method": "One cell of this glass, which learned potentials quenched from the melt and DFT then relaxed. One cell's values scatter about the glass's. The melts were cooled under a load, which was chosen to bring six trial glasses near their measured densities. So fast a quench leaves more disorder than a real glass has, and the composition may really crystallise or unmix. VASP then calculated the cells in r²SCAN+rVV10 at one k-point, without spin. A cell counts as relaxed if no force is over 0.15 eV/Å. A learned potential proposes how the ions follow a strain or a field, and directions in which it slides are pinned. That can leave one cell's modulus a fifth too high. The moduli are Voigt's averages, an upper bound. Neighbours are counted within 0.4 Å of the sum of their covalent radii but not across four-membered rings, and their means are over the atoms. The mean bond length averages each kind of bond's median. The formation energy is from the elements' crystals and molecules, whose runs had their own cutoff and k-meshes, with no correction. The electrons' responses are plain r²SCAN's. The spectrum is of independent electrons on a finer mesh, with the empty bands raised by HSE06's shift. Tauc's line is fitted where α is 100,000 to 400,000 per cm. The index is at 1550 nm, from that spectrum alone. The index leaves out the defects' absorption, below the Tauc gap or under 0.25 eV in r²SCAN. A nearly gapless cell's index can be a fifth from the others'.", "check_against_measurements": {"summary": "Against measurements on chalcogenide films and glasses, this method's mean error, and its root-mean-square error in a change, were: density 3% low and 4% (32 cases, and 1 with no value); Young's modulus 14% low and 20% (32 cases); index 7% high and 11% (18 cases); dielectric constant κ 4% high and 24% (8 cases, and 2 with no value); Tauc gap 22% low and 29% (27 cases). Over amorphous materials of all sorts, they were 1% high and 2% for 50 bond lengths, and 1% high and 13% for 53 coordination numbers. Between like materials the Tauc gap did no better than predicting no change. There were too few cases to judge dielectric constant κ. No formation energy or thermal conductivity was compared.", "properties": {"density": {"bar": "met", "least_change_taken_as_resolved": "10%"}, "Young's modulus": {"bar": "missed, with an error in a change of 20%, against a bar of 13% and 44% for predicting no change", "least_change_taken_as_resolved": "22%"}, "refractive index": {"bar": "missed, with an error in a change of 11%, against a bar of 3.5% and 22% for predicting no change", "least_change_taken_as_resolved": "13%"}, "mean bond length": {"bar": "missed, with an error in a change of 2.7% among films, against a bar of 2% and 22% for predicting no change", "least_change_taken_as_resolved": "4%"}, "mean coordination number": {"bar": "missed, with an error in a change of 13% (15% among films), against a bar of 10% and 69% for predicting no change", "least_change_taken_as_resolved": "17%"}}, "failed": {"Tauc gap, between like materials": "an error in a change of 29%, against a bar of 9% and 24% for predicting no change"}}, "atoms_in_the_cell": {"Sb": 48, "Si": 15, "Te": 37}, "density_g_per_cm3": 5.523, "youngs_modulus_gpa": 27.662, "mean_coordination": 2.9, "mean_bond_length_angstrom": 2.768, "formation_energy_ev_per_atom": 0.066, "refractive_index": 5.247, "tauc_gap_ev": 0.389, "bulk_modulus_gpa": 19.855, "shear_modulus_gpa": 10.91, "hse06_gap_between_levels_at_gamma_ev": 0.701, "failures": ["It gave no response to a field. The electrons didn't reach self-consistency."], "structure_from_the_learned_potential": {"cubic_cell_side_angstrom": 14.729, "positions_angstrom": {"Sb": [[4.429, 3.98, 6.694], [13.259, 7.92, 3.578], [4.43, 0.409, 0.447], [11.501, 9.401, 10.28], [12.736, 13.207, 7.528], [10.895, 13.561, 0.341], [9.336, 3.287, 13.789], [9.563, 14.04, 4.364], [5.421, 1.755, 4.553], [9.068, 6.372, 2.626], [14.028, 8.268, 0.797], [9.066, 9.72, 0.416], [1.782, 14.096, 1.454], [3.773, 13.159, 13.15], [6.002, 13.008, 11.247], [12.776, 0.404, 9.708], [12.862, 0.994, 0.496], [0.914, 14.093, 7.124], [7.955, 1.275, 5.861], [4.818, 2.851, 12.783], [4.018, 14.722, 6.587], [12.25, 0.632, 5.719], [3.769, 11.874, 8.828], [12.019, 11.748, 2.665], [6.743, 8.746, 8.859], [5.018, 10.944, 14.609], [0.551, 4.534, 9.845], [7.27, 14.596, 13.358], [13.565, 2.36, 7.666], [1.812, 3.911, 13.664], [13.402, 7.886, 11.933], [11.45, 10.65, 6.123], [4.478, 5.481, 2.953], [1.898, 6.127, 11.855], [12.77, 5.195, 11.129], [10.873, 4.732, 1.025], [8.105, 5.147, 9.769], [7.744, 4.726, 6.144], [13.699, 11.108, 0.382], [8.953, 0.482, 1.721], [11.692, 1.966, 12.695], [4.444, 5.115, 10.995], [5.26, 10.325, 6.934], [1.999, 1.682, 4.638], [5.74, 14.118, 2.845], [13.899, 10.641, 4.513], [10.71, 9.242, 3.507], [9.433, 5.704, 12.269]], "Si": [[11.396, 3.827, 7.722], [6.241, 10.676, 12.331], [5.259, 9.042, 11.006], [7.252, 6.326, 13.541], [12.784, 9.364, 7.968], [4.981, 7.443, 4.586], [0.209, 11.707, 10.486], [5.367, 7.115, 12.371], [5.358, 7.512, 1.509], [11.93, 5.808, 8.773], [7.294, 11.916, 7.051], [0.56, 4.62, 2.329], [7.601, 7.529, 0.788], [3.122, 9.816, 10.348], [0.115, 10.34, 8.569]], "Te": [[1.735, 4.283, 5.707], [3.738, 7.688, 14.245], [13.468, 7.032, 7.18], [1.4, 8.273, 9.215], [7.256, 4.094, 3.378], [1.278, 13.953, 10.02], [6.195, 4.288, 0.02], [7.894, 11.778, 4.618], [1.436, 11.224, 1.713], [10.013, 14.314, 12.385], [7.319, 7.514, 5.524], [10.508, 4.675, 5.515], [2.22, 2.691, 1.961], [7.437, 12.121, 0.828], [14.066, 4.599, 0.087], [9.823, 7.174, 8.677], [7.015, 1.939, 11.315], [4.889, 9.45, 3.065], [4.344, 6.467, 8.27], [3.008, 7.702, 6.121], [8.666, 11.008, 8.955], [0.352, 14.4, 13.782], [1.802, 6.815, 2.622], [12.607, 11.921, 11.311], [0.865, 2.313, 11.569], [3.674, 12.81, 4.183], [1.655, 10.623, 12.267], [10.242, 14.315, 8.534], [3.88, 2.149, 8.678], [11.545, 7.738, 14.16], [9.633, 2.814, 9.224], [14.462, 14.618, 4.1], [10.894, 2.362, 2.654], [1.613, 11.339, 6.731], [8.615, 9.81, 12.349], [13.592, 4.155, 4.058], [6.818, 14.305, 7.836]]}}, "structure_relaxed_by_dft": {"cubic_cell_side_angstrom": 14.894, "positions_angstrom": {"Sb": [[4.536, 4.013, 6.797], [13.401, 8.137, 3.614], [4.299, 0.429, 0.418], [11.628, 9.523, 10.389], [12.736, 13.347, 7.786], [11.012, 13.725, 0.421], [9.399, 3.244, 13.885], [9.594, 14.167, 4.459], [5.489, 1.913, 4.368], [9.256, 6.42, 2.518], [14.176, 8.416, 0.813], [9.109, 9.804, 0.419], [1.744, 14.304, 1.62], [3.845, 13.26, 13.305], [6.047, 13.096, 11.357], [12.899, 0.443, 9.893], [13.008, 1.025, 0.381], [0.868, 14.057, 7.219], [7.867, 1.222, 5.87], [4.864, 2.791, 12.854], [3.479, 0.332, 6.057], [12.273, 0.621, 5.914], [3.846, 11.885, 8.906], [12.26, 11.937, 2.688], [6.857, 8.776, 9.018], [5.071, 11.053, 14.768], [0.618, 4.528, 9.987], [7.378, 14.731, 13.351], [13.666, 2.374, 7.777], [1.893, 3.887, 13.866], [13.514, 7.999, 12.053], [11.709, 10.828, 6.16], [4.568, 5.581, 2.915], [1.912, 6.105, 12.043], [12.992, 5.256, 11.272], [10.999, 4.648, 0.948], [8.253, 5.269, 9.935], [7.913, 4.701, 6.107], [13.879, 11.262, 0.363], [9.082, 0.495, 1.824], [11.74, 1.941, 12.739], [4.509, 5.198, 11.211], [5.369, 10.258, 7.077], [1.288, 2.079, 4.975], [5.747, 14.378, 2.776], [14.169, 10.829, 4.556], [10.853, 9.508, 3.547], [9.526, 5.747, 12.473]], "Si": [[11.547, 3.904, 7.86], [6.303, 10.756, 12.475], [5.331, 9.112, 11.134], [7.319, 6.373, 13.7], [12.96, 9.484, 8.089], [5.224, 7.484, 4.59], [0.263, 11.784, 10.613], [5.449, 7.226, 12.546], [5.423, 7.627, 1.502], [12.115, 5.87, 8.933], [7.323, 12.032, 7.085], [0.613, 4.697, 2.379], [7.669, 7.584, 0.779], [3.18, 9.845, 10.476], [0.175, 10.336, 8.74]], "Te": [[2.059, 5.089, 5.93], [3.766, 7.751, 14.413], [13.613, 7.139, 7.313], [1.534, 8.271, 9.278], [7.469, 4.231, 3.293], [1.429, 13.98, 10.063], [6.189, 4.33, 14.851], [7.946, 11.864, 4.65], [1.469, 11.433, 1.688], [10.126, 14.361, 12.547], [7.544, 7.533, 5.621], [10.7, 4.744, 5.631], [2.26, 2.696, 2.399], [7.522, 12.206, 0.794], [14.314, 4.615, 0.124], [9.997, 7.225, 8.795], [7.069, 1.923, 11.351], [5.064, 9.544, 3.129], [4.584, 6.441, 8.647], [3.261, 7.709, 6.188], [8.71, 11.132, 8.993], [0.36, 14.541, 14.006], [1.907, 6.897, 2.596], [12.8, 12.084, 11.369], [0.896, 2.307, 11.765], [3.646, 13.0, 4.057], [1.701, 10.659, 12.4], [10.347, 14.551, 8.864], [3.593, 2.169, 8.572], [11.754, 7.818, 14.299], [9.757, 2.923, 9.361], [14.445, 14.813, 4.169], [11.066, 2.365, 2.666], [1.722, 11.34, 6.904], [8.682, 9.843, 12.512], [13.683, 4.287, 3.987], [6.704, 14.405, 7.767]]}}, "run_times": ["melt and quench on a learned NEP in LAMMPS, and an anneal on PET-MAD-S 1.6, 6 runs (100 atoms): 631 to 1,046 s each on 4 vCPUs (AMD EPYC, Intel Xeon).", "r²SCAN+rVV10 relaxation in VASP, 6 runs (100 atoms): 631 to 1,108 s each on 16 vCPUs (AMD EPYC, Intel Xeon).", "r²SCAN response to a field in VASP (100 atoms): 2,488 s on 16 vCPUs (AMD EPYC).", "r²SCAN+rVV10 force constants in VASP (100 atoms): 532 s on 16 vCPUs (AMD EPYC).", "r²SCAN+rVV10 elastic constants in VASP, 6 runs (100 atoms): 761 to 1,614 s each on 16 vCPUs (AMD EPYC, Intel Xeon).", "HSE06 levels in VASP, 4 runs (100 atoms): 135 to 379 s each on 16 vCPUs (AMD EPYC, Intel Xeon).", "r²SCAN optical spectrum in VASP, 4 runs (100 atoms): 404 to 729 s each on 16 vCPUs (AMD EPYC, Intel Xeon).", "r²SCAN response to a field in VASP, with no result, 3 runs: 63 to 10,482 s each on 16 vCPUs (AMD EPYC, Intel Xeon)."]}